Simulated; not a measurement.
{"material": "K3Au5Pb", "space_group": "Imma (74)", "method": "Plane-wave PAW DFT in our DFT code, on a perfect, fully ordered crystal, which may really be disordered, or stable only at another pressure or temperature. The main method, r²SCAN, relaxed it at 0 K within its space group, and searched its primitive cell for a lower electronic or magnetic state. Its Fermi surface is in r²SCAN, PBEsol, LAK (the meta-GGA of Lebeda, Aschebrock and Kümmel), HSE06 and r²SCAN with spin–orbit coupling, all from that structure and any moments, with no further search. Spin–orbit coupling is left out unless it's named. The interpolated bands were cut into sheets at a row of energies, for a thermal mean at 295 K, and Chambers's formula was summed over the electrons' semiclassical orbits on them, without magnetic breakdown. Except in any section on phonons, the scattering isn't calculated. Every state is assumed to have either the same mean free path λ or the same relaxation time, whose size then cancels from the weak-field Hall coefficient. In PBEsol and r²SCAN with spin–orbit coupling the sheets are the program's coarser ones, since the run with the usual ones failed. The Hall tensors for assumed scattering in PBEsol and r²SCAN with spin–orbit coupling, at 295 K, and any bands' parts of them, come instead from further runs, in which our own code summed the weak-field limit of Chambers's formula over the sheets' triangles, with no orbits. Those sheets were cut at the usual accuracy, though in PBEsol and r²SCAN with spin–orbit coupling without the program's optional refinement.", "definitions": "The Hall tensor R is that of E = (R B) × J, and is negative for electrons. Its mean is a third of its trace. The Hall density is 1/|eR|, from that mean, and counts the carriers only for a single round pocket. ρλ is the resistivity times an equal path, and its mean is that of the mean conductivity. The Hall mobility is the size of the mean R over the mean resistivity, so in an anisotropic metal it mixes directions. It's left out where the anisotropy is extreme, or puts it above the mobility for every choice of axes. The ballistic conductance is per area of the named plane. x lies along a, y in the plane of a and b, and z at right angles to both.", "tests": "Our tests, as shares of a Hall tensor's largest component (or of 0.5e-10 m³/C, if that is more), for assumed scattering: in the main method, finer meshes and sheets moved about 4,000 metals' tensors at 0 K by a median 0.3%, about one in 100 by over 10%, and the worst by 56%. Our own sum over the triangles stands in for the orbits where the usual sheets failed, where ρλ differs over tenfold between directions, or where the tensors at 0 and 295 K lie very far apart. In PBEsol, VASP with BoltzTraP2 repeated 131 cells of up to 8 atoms within a median 2.5% for equal paths and 5% for equal times, though a tenth were over about 20% off, and the worst 73%. The finer settings moved the mean transverse magnetoresistance at 100 T nm by a median 0.3% of itself and up to 20%, where it's over 0.001%. HSE06's k-mesh is twice as coarse as the others', and neither it nor the phonons' meshes were tested.", "lab_check": "Our Hall coefficients missed their lab check, which was fixed beforehand for equal paths. In 15 nonmagnetic compounds at room temperature, two of them silicides and none an aluminide, the main method's differed from the measured ones by a median 59%, with one sign wrong, and 5 of 14 elements' signs were wrong too. For equal times the compounds' differed by 57%, with no sign wrong. With the phonons' own scattering they differed by 39%, with no sign wrong, in the 14 that gave a value. Most of the measurements are of films or were read off figures, and three doubtful ones were left out. Other studies of three of our worst misses, which we looked for only afterwards, differ from those used by up to tenfold and lie nearer to ours, so these figures may overstate our errors up to twofold.", "series": ["Crystals in Imma with 2+4+4 Au, 2+4 K and 2 X in the primitive cell: Hall coefficients"], "doubts": ["Some of these results are doubtful; see the notes after them."], "with_the_phonons'_scattering": "Its phonons weren't calculated, so its stability is unchecked too.", "Hall_coefficient_at_295_K_for_assumed_scattering_1e-10_m3_C": {"r²SCAN": {"equal_mean_free_paths": {"field along a": -45.2, "field along b": -6.08, "field along c": -31.5, "mean": -27.6}, "equal_relaxation_times": {"field along a": -49.2, "field along b": 5.08, "field along c": -16.9, "mean": -20.4}}, "PBEsol": {"equal_mean_free_paths": {"field along a": -49.2, "field along b": -8.16, "field along c": -32.5, "mean": -30.0}, "equal_relaxation_times": {"field along a": -45.9, "field along b": 5.41, "field along c": -16.5, "mean": -19.0}}, "LAK": {"equal_mean_free_paths": {"field along a": -46.3, "field along b": -4.41, "field along c": -25.2, "mean": -25.3}, "equal_relaxation_times": {"field along a": -53.8, "field along b": 4.39, "field along c": -15.0, "mean": -21.5}}, "HSE06": {"equal_mean_free_paths": {"field along a": -43.7, "field along b": -5.07, "field along c": -33.5, "mean": -27.4}, "equal_relaxation_times": {"field along a": -52.2, "field along b": 4.54, "field along c": -17.6, "mean": -21.8}}, "r²SCAN with spin–orbit coupling": {"equal_mean_free_paths": {"field along a": -54.1, "field along b": -7.47, "field along c": -50.5, "mean": -37.4}, "equal_relaxation_times": {"field along a": -31.2, "field along b": 16.3, "field along c": -8.81, "mean": -7.91}}}, "its_mean_for_equal_paths": {"sign": "All 5 methods with a value have it negative, though they share that assumption.", "range_across_methods_1e-10_m3_C": 12.1, "as_percent_of_their_mean_size": 41.0}, "from_that_mean": {"r²SCAN": {"sign": "as of electrons", "Hall_density_1e22_per_cm3": 0.226, "Hall_density_per_atom": 0.0599, "Hall_mobility_for_each_nm_of_path_cm2_V_s": 6.22}, "PBEsol": {"sign": "as of electrons", "Hall_density_1e22_per_cm3": 0.208, "Hall_density_per_atom": 0.0552, "Hall_mobility_for_each_nm_of_path_cm2_V_s": 6.76}, "LAK": {"sign": "as of electrons", "Hall_density_1e22_per_cm3": 0.247, "Hall_density_per_atom": 0.0654, "Hall_mobility_for_each_nm_of_path_cm2_V_s": 5.9}, "HSE06": {"sign": "as of electrons", "Hall_density_1e22_per_cm3": 0.228, "Hall_density_per_atom": 0.0603, "Hall_mobility_for_each_nm_of_path_cm2_V_s": 6.15}, "r²SCAN with spin–orbit coupling": {"sign": "as of electrons", "Hall_density_1e22_per_cm3": 0.167, "Hall_density_per_atom": 0.0443, "Hall_mobility_for_each_nm_of_path_cm2_V_s": 6.86}}, "by_band_in_r²SCAN_for_equal_paths": {"about": "The bands near the Fermi level, upwards in energy, but for those with next to no part. Two that a screw axis sticks together on a face of the zone count as one.", "bands": [{"percent_of_the_conductivity": 0.0, "part_of_the_mean_Hall_coefficient_1e-10_m3_C": 0.013}, {"percent_of_the_conductivity": 33.8, "part_of_the_mean_Hall_coefficient_1e-10_m3_C": 12.8}, {"percent_of_the_conductivity": 66.2, "part_of_the_mean_Hall_coefficient_1e-10_m3_C": -40.4}, {"percent_of_the_conductivity": 0.0, "part_of_the_mean_Hall_coefficient_1e-10_m3_C": -0.047}]}, "magnetoresistance": {"about": "The rise of the resistivity in a field, in % and to no finer than 0.001, for equal paths. It depends only on the field times the path. A mean is over fields and currents along x, y and z. These values have no lab check.", "transverse_mean": {"r²SCAN": {"100 T nm": 4.3, "1000 T nm": 99.0}, "PBEsol": {"100 T nm": 4.7, "1000 T nm": 110.0}, "LAK": {"100 T nm": 3.5, "1000 T nm": 88.0}, "HSE06": {"100 T nm": 4.3, "1000 T nm": 100.0}, "r²SCAN with spin–orbit coupling": {"100 T nm": 3.8, "1000 T nm": 100.0}}, "longitudinal_mean": {"r²SCAN": {"100 T nm": 2.6, "1000 T nm": 40.0}, "PBEsol": {"100 T nm": 2.7, "1000 T nm": 38.0}, "LAK": {"100 T nm": 2.3, "1000 T nm": 38.0}, "HSE06": {"100 T nm": 2.3, "1000 T nm": 37.0}, "r²SCAN with spin–orbit coupling": {"100 T nm": 2.0, "1000 T nm": 37.0}}, "in_r²SCAN_at_100_T_nm": {"field along x": {"current along x": 1.0, "current along y": 3.8, "current along z": 4.2}, "field along y": {"current along x": 2.7, "current along y": 3.3, "current along z": 5.0}, "field along z": {"current along x": 3.1, "current along y": 6.7, "current along z": 3.5}}}, "Fermi_surface": {"r²SCAN": {"rho_lambda_1e-16_ohm_m2": {"along a": 25.5, "along b": 85.5, "along c": 59.6, "mean": 44.3}, "mean_speed_1e5_m_s": 6.29, "ballistic_conductance_1e15_S_m2": {"(001)": 0.132, "(100)": 0.234, "(010)": 0.104, "(110)": 0.23, "(101)": 0.212, "(011)": 0.129, "(111)": 0.208}}, "PBEsol": {"rho_lambda_1e-16_ohm_m2": {"along a": 26.4, "along b": 77.2, "along c": 59.2, "mean": 44.3}, "mean_speed_1e5_m_s": 5.84, "ballistic_conductance_1e15_S_m2": {"(001)": 0.134, "(100)": 0.229, "(010)": 0.113, "(110)": 0.225, "(101)": 0.209, "(011)": 0.131, "(111)": 0.205}}, "LAK": {"rho_lambda_1e-16_ohm_m2": {"along a": 24.5, "along b": 84.3, "along c": 58.2, "mean": 42.9}, "mean_speed_1e5_m_s": 6.5, "ballistic_conductance_1e15_S_m2": {"(001)": 0.135, "(100)": 0.243, "(010)": 0.105, "(110)": 0.239, "(101)": 0.219, "(011)": 0.131, "(111)": 0.215}}, "HSE06": {"rho_lambda_1e-16_ohm_m2": {"along a": 25.7, "along b": 83.7, "along c": 60.7, "mean": 44.6}, "mean_speed_1e5_m_s": 6.93, "ballistic_conductance_1e15_S_m2": {"(001)": 0.132, "(100)": 0.233, "(010)": 0.106, "(110)": 0.229, "(101)": 0.21, "(011)": 0.128, "(111)": 0.206}}, "r²SCAN with spin–orbit coupling": {"rho_lambda_1e-16_ohm_m2": {"along a": 30.3, "along b": 106.0, "along c": 79.1, "mean": 54.5}, "mean_speed_1e5_m_s": 5.03, "ballistic_conductance_1e15_S_m2": {"(001)": 0.102, "(100)": 0.195, "(010)": 0.086, "(110)": 0.191, "(101)": 0.176, "(011)": 0.101, "(111)": 0.172}}}, "at_0_K": {"Hall_coefficient_1e-10_m3_C": {"r²SCAN": {"equal_mean_free_paths": {"field along a": -52.1, "field along b": -13.5, "field along c": -37.3, "mean": -34.3}, "equal_relaxation_times": {"field along a": -54.3, "field along b": 1.74, "field along c": -19.4, "mean": -24.0}}, "PBEsol": {"equal_mean_free_paths": {"field along a": -58.9, "field along b": -15.7, "field along c": -38.9, "mean": -37.9}, "equal_relaxation_times": {"field along a": -54.7, "field along b": 2.02, "field along c": -20.4, "mean": -24.4}}, "LAK": {"equal_mean_free_paths": {"field along a": -49.1, "field along b": -11.9, "field along c": -34.0, "mean": -31.7}, "equal_relaxation_times": {"field along a": -53.9, "field along b": 1.86, "field along c": -17.6, "mean": -23.2}}, "HSE06": {"equal_mean_free_paths": {"field along a": -41.6, "field along b": -5.09, "field along c": -37.1, "mean": -27.9}, "equal_relaxation_times": {"field along a": -53.8, "field along b": 3.43, "field along c": -19.8, "mean": -23.4}}, "r²SCAN with spin–orbit coupling": {"equal_mean_free_paths": {"field along a": -53.3, "field along b": -14.4, "field along c": -64.2, "mean": -44.0}, "equal_relaxation_times": {"field along a": -31.1, "field along b": 11.2, "field along c": -18.5, "mean": -12.8}}}, "largest_change_of_a_component_with_finer_meshes_and_sheets_in_r²SCAN": {"equal_mean_free_paths": {"1e-10_m3_C": 0.18, "percent_of_the_largest_component": 0.3}, "equal_relaxation_times": {"1e-10_m3_C": 0.12, "percent_of_the_largest_component": 0.2}}}, "copper_calculated_likewise": {"Hall_coefficient_at_295_K_1e-10_m3_C": {"with_the_phonons'_scattering": {"r²SCAN": -0.399, "PBEsol": -0.389, "RPBE": -0.477}, "equal_mean_free_paths": {"r²SCAN": -0.357, "PBEsol": -0.358, "LAK": -0.35, "HSE06": -0.375}, "equal_relaxation_times": {"r²SCAN": -0.452, "PBEsol": -0.453, "LAK": -0.444, "HSE06": -0.472}}, "transverse_magnetoresistance_at_100_T_nm_percent": {"r²SCAN": 0.027, "PBEsol": 0.027, "LAK": 0.027, "HSE06": 0.028}}, "structure_in_r²SCAN": {"conventional_cell": {"lengths_A": [5.6987, 19.7042, 8.4992], "angles_deg": [90.0, 90.0, 90.0]}, "primitive_vectors_A": [[-2.8493, 9.8521, 4.2496], [2.8493, -9.8521, 4.2496], [2.8493, 9.8521, -4.2496]], "fractional_sites": [["K", 0.6247, 0.3747, 0.25], ["K", 0.3753, 0.6253, 0.75], ["K", 0.7052, 0.6208, 0.0843], ["K", 0.0365, 0.6208, 0.4157], ["K", 0.9635, 0.3792, 0.5843], ["K", 0.2948, 0.3792, 0.9157], ["Au", 0.0, 0.0, 0.0], ["Au", 0.5, 0.0, 0.5], ["Au", 0.3158, 0.5, 0.3158], ["Au", 0.6842, 0.0, 0.1842], ["Au", 0.6842, 0.5, 0.6842], ["Au", 0.3158, 0.0, 0.8158], ["Au", 0.1815, 0.0379, 0.1436], ["Au", 0.3944, 0.0379, 0.3564], ["Au", 0.6056, 0.9621, 0.6436], ["Au", 0.8185, 0.9621, 0.8564], ["Pb", 0.0836, 0.8336, 0.25], ["Pb", 0.9164, 0.1664, 0.75]]}, "notes_on_the_results": {"doubts": ["For a field along at least one axis, the Hall coefficient's sign depends on the scattering.", "In r²SCAN its ρλ differs 3.3-fold between directions, so a polycrystal's Hall coefficient can lie far from this mean."]}, "run_times": ["relaxation of the crystal in our DFT code, with no result as it ran out of memory: 365 s on 32 vCPUs (Intel Xeon).", "relaxation of the crystal in our DFT code, with no result as it ran out of memory: 3,884 s on 60 vCPUs (AMD EPYC).", "r²SCAN relaxation of the crystal, with a search for lower electronic states, in our DFT code (18 atoms): 370 s on 32 vCPUs (AMD EPYC 9755).", "r²SCAN Fermi sheets at 295 K, with their orbits in a magnetic field, in our DFT code (18 atoms): 347 s on 16 vCPUs (AMD EPYC 9R45).", "r²SCAN Fermi sheets at 0 K, with their orbits in a magnetic field, in our DFT code, 2 runs (18 atoms): 249 to 402 s each on 16 vCPUs (AMD EPYC 9755, Intel Xeon).", "PBEsol Fermi sheets at 295 K, with their orbits in a magnetic field, in our DFT code, in which at least one calculation stopped for want of memory: 965 s on 16 vCPUs (Intel Xeon).", "PBEsol Fermi sheets at 295 K, with their orbits in a magnetic field, in our DFT code (18 atoms): 202 s on 16 vCPUs (AMD EPYC 9755).", "PBEsol Fermi sheets at 0 K, with their orbits in a magnetic field, in our DFT code (18 atoms): 137 s on 16 vCPUs (AMD EPYC).", "LAK Fermi sheets at 295 K, with their orbits in a magnetic field, in our DFT code (18 atoms): 414 s on 16 vCPUs (AMD EPYC).", "LAK Fermi sheets at 0 K, with their orbits in a magnetic field, in our DFT code (18 atoms): 667 s on 16 vCPUs (Intel Xeon).", "HSE06 Fermi sheets at 295 K, with their orbits in a magnetic field, in our DFT code (18 atoms): 668 s on 16 vCPUs (AMD EPYC).", "HSE06 Fermi sheets at 0 K, with their orbits in a magnetic field, in our DFT code (18 atoms): 494 s on 16 vCPUs (AMD EPYC).", "r²SCAN with spin–orbit coupling Fermi sheets at 295 K, with their orbits in a magnetic field, in our DFT code, in which at least one calculation stopped for want of memory, 2 runs: 299 to 427 s each on 16 vCPUs (AMD EPYC, AMD EPYC 9755).", "r²SCAN with spin–orbit coupling Fermi sheets at 295 K, with their orbits in a magnetic field, in our DFT code (18 atoms): 499 s on 32 vCPUs (Intel Xeon).", "r²SCAN with spin–orbit coupling Fermi sheets at 0 K, with their orbits in a magnetic field, in our DFT code, in which at least one calculation stopped for want of memory: 606 s on 16 vCPUs (Intel Xeon).", "r²SCAN with spin–orbit coupling Fermi sheets at 0 K, with their orbits in a magnetic field, in our DFT code (18 atoms): 356 s on 32 vCPUs (Intel Xeon).", "PBEsol Fermi sheets at 295 K, for the sum over their triangles, in our DFT code (18 atoms): 436 s on 16 vCPUs (AMD EPYC).", "r²SCAN with spin–orbit coupling Fermi sheets at 295 K, for the sum over their triangles, in our DFT code, in which at least one calculation stopped for want of memory: 413 s on 16 vCPUs (Intel Xeon).", "r²SCAN with spin–orbit coupling Fermi sheets at 295 K, for the sum over their triangles, in our DFT code (18 atoms): 473 s on 32 vCPUs (AMD EPYC)."]}